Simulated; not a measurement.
{"material": "Pnma PtSi(011) on Pmmn Cu₃Sn(100)", "family": "joints between two conductors", "design": {"substrate": "Cu3Sn", "film": "PtSi", "fit": 1}, "method": "One abrupt interface between two stoichiometric slabs in vacuum, at 0 K, with the film strained to the substrate. Indices are on the axes of each space group's standard setting. Each crystal was relaxed beforehand in r²SCAN+rVV10 in VASP. The learned potential PET-MAD ranked its faces and endings, and with D3 chose the arrangement, and but for magnetic metals and some other magnets set the film's thinning and inner displacements and each slab's far face, which DFT holds as they are. r²SCAN+rVV10 in our DFT code (PAW, 480 eV, dipole correction) relaxed up to 6 Å on each side of the interface, and the same atoms of each slab alone, for up to three pairs of endings. The values are those of the pair with the highest work of separation less the cost of its two cuts, which is the potential's less what the bare slabs gain in DFT.", "check_against_measurements": {"summary": "The works were compared with published values for 30 pairs. The 6 pairs of solid elements, whose values rest on estimated surface energies, were 0.27 J/m² off (root mean square), but the 24 of a metal on a carbide, nitride or boride, mostly measured as liquid drops and then raised by 28% (the median by which the solid metals' calculated surface energies exceed their liquids' measured surface tensions), were 1.3 J/m² too high on average, and their differences hardly beat predicting none (1.15 against 1.26 J/m²). The work functions of 41 faces, nearly all of elements, were 0.31 eV off, and 0.11 eV too low on average. Works between other compounds, and the distance, are unchecked. About a fifth of the library was added after this comparison: most of its magnets, ordered alloys and semimetals, every crystal of over 24 atoms, and those with Pr, Nd or a noble gas.", "properties": {"work of separation": {"bar": "missed, with an error in a change of 1.18 J/m², against a bar of 0.45 and 1.44 for predicting no change", "least_change_taken_as_resolved": "1.45 J/m²"}, "contact potential": {"bar": "missed, with an error in a change of 0.41 eV, against a bar of 0.30 and 0.82 for predicting no change", "least_change_taken_as_resolved": "0.45 eV"}}}, "warnings": ["Nothing tests how far the two crystals would react in time, or whether this interface could be grown. Other faces, endings or oxygen contents can give very different values."], "substrate": {"formula": "Cu3Sn", "space_group": "Pmmn", "lattice_lengths_A": [4.282, 5.459, 4.757], "face": "(100)", "cells_in_the_ending": 1, "outer_planes_before_relaxing": "Cu₃Sn, Cu₃Sn at 2.1 Å", "on_the_relaxed_bare_face": "each element's outermost atom lies at a depth of 0.0 Å for Sn and 0.3 Å for Cu", "bare_work_function_eV": 4.75}, "film": {"formula": "PtSi", "space_group": "Pnma", "lattice_lengths_A": [5.611, 3.606, 5.932], "face": "(011)", "cells_in_the_ending": 1, "outer_planes_before_relaxing": "Si₂, Pt₂ at 0.9 Å, Pt₂ at 1.2 Å, Si₂ at 2.1 Å", "on_the_relaxed_bare_face": "each element's outermost atom lies at a depth of 0.0 Å for Si and 1.0 Å for Pt", "note": "The lattice lengths are the unstrained crystal's, and the bare levels the strained film's.", "bare_work_function_eV": 5.07}, "fit": "2 cells of PtSi(011) on 3 of Cu₃Sn(100), with [100] along [010], in 77.9 Å² and 136 atoms; the film is strained by +2.8% and −2.7% in the plane and +0.3% along its normal", "values": {"work_of_separation_J_per_m2": 2.09, "shortest_distance_across_A": 2.25, "contact_potential_eV": 0.32}, "standard_errors": {}, "definitions": {"work_of_separation_J_per_m2": "The energy to part the interface into two relaxed slabs, with the film still strained.", "shortest_distance_across_A": "The shortest distance between an atom of the substrate and one of the film.", "contact_potential_eV": "The film's work function less the substrate's, on the bare faces that join."}, "search": ["the learned potential PET-MAD, with D3's dispersion, relaxed 32 placings, and has a work of separation of 2.42 J/m² for this one", "Cu₃Sn ends, before relaxing and in one cell of its face, in Cu₃Sn, Cu₃Sn at 2.1 Å", "PtSi ends, before relaxing and in one cell of its face, in Si₂, Pt₂ at 0.9 Å, Pt₂ at 1.2 Å, Si₂ at 2.1 Å"], "other_endings": [], "bonding": "shortest distance across 2.25 Å (Si–Cu, the film's atom first); contacts within 1.17 times their covalent radii and 0.7 Å of both atoms' shortest: Si–Cu 11.6 per nm² at 2.25–2.56 Å, Pt–Cu 9.0 per nm² at 2.79–3.08 Å, Pt–Sn 6.4 per nm² at 2.93–3.20 Å", "structure": {"cell_A": [[0.0, 5.459, 0.0], [-14.27, 0.0, 0.0], [0.0, 0.0, 38.4]], "symbols": "Cu Cu Cu Sn Cu Cu Cu Sn Cu Cu Cu Sn Cu Cu Cu Sn Cu Cu Cu Sn Cu Cu Cu Sn Cu Cu Cu Sn Cu Cu Cu Sn Cu Cu Cu Sn Cu Cu Cu Sn Cu Cu Cu Sn Cu Cu Cu Sn Cu Cu Cu Sn Cu Cu Cu Sn Cu Cu Cu Sn Cu Cu Cu Sn Cu Cu Cu Sn Cu Cu Cu Sn Si Si Pt Pt Pt Pt Si Si Si Si Pt Pt Pt Pt Si Si Si Si Pt Pt Pt Pt Si Si Si Si Pt Pt Pt Pt Si Si Si Si Pt Pt Pt Pt Si Si Si Si Pt Pt Pt Pt Si Si Si Si Pt Pt Pt Pt Si Si Si Si Pt Pt Pt Pt Si Si", "substrate_atoms": 72, "positions_from_the_learned_potential_A": [[-5.69, 0.0, 7.65], [-7.88, 1.41, 7.65], [-7.89, 4.05, 7.65], [-5.52, 2.73, 7.31], [-8.65, 2.73, 9.72], [-6.36, 1.42, 9.7], [-6.36, 4.04, 9.7], [-8.73, 0.0, 9.71], [-5.71, 5.46, 11.82], [-7.87, 1.39, 11.83], [-7.87, 4.07, 11.83], [-5.51, 2.73, 11.87], [-8.5, 2.71, 13.95], [-6.37, 1.32, 13.99], [-6.36, 4.09, 14.01], [-8.75, 5.43, 13.96], [-5.69, 5.39, 16.18], [-7.87, 1.26, 16.09], [-7.89, 4.05, 16.12], [-5.52, 2.67, 16.16], [-8.71, 2.53, 18.09], [-6.45, 1.19, 18.32], [-6.53, 4.01, 18.3], [-8.9, 5.32, 18.43], [-0.94, 0.0, 7.65], [-3.13, 1.41, 7.65], [-3.13, 4.05, 7.65], [-0.77, 2.73, 7.31], [-3.89, 2.73, 9.72], [-1.6, 1.42, 9.7], [-1.6, 4.04, 9.7], [-3.98, 0.0, 9.71], [-0.96, 5.46, 11.82], [-3.12, 1.39, 11.83], [-3.12, 4.07, 11.83], [-0.75, 2.73, 11.87], [-3.81, 2.75, 13.99], [-1.65, 1.34, 13.96], [-1.64, 4.15, 13.96], [-4.02, 0.02, 13.96], [-0.9, 0.02, 16.14], [-3.09, 1.37, 16.07], [-3.1, 4.17, 16.06], [-0.78, 2.76, 16.06], [-3.65, 2.8, 18.03], [-1.57, 1.35, 18.19], [-1.45, 4.09, 18.37], [-3.96, 0.05, 18.32], [-10.45, 0.0, 7.65], [-12.64, 1.41, 7.65], [-12.64, 4.05, 7.65], [-10.28, 2.73, 7.31], [-13.4, 2.73, 9.72], [-11.12, 1.42, 9.7], [-11.11, 4.04, 9.7], [-13.49, 0.0, 9.71], [-10.47, 5.46, 11.82], [-12.63, 1.39, 11.83], [-12.63, 4.07, 11.83], [-10.26, 2.73, 11.87], [-13.31, 2.73, 13.96], [-11.17, 1.32, 13.94], [-11.17, 4.14, 13.94], [-13.54, 0.02, 13.96], [-10.45, 0.03, 16.06], [-12.64, 1.4, 16.13], [-12.7, 4.1, 16.03], [-10.26, 2.71, 15.97], [-13.34, 2.8, 18.26], [-11.1, 1.46, 18.3], [-11.19, 4.12, 17.95], [-13.44, 0.07, 18.34], [-6.03, 0.49, 31.08], [-2.46, 5.12, 31.09], [-7.5, 4.17, 30.25], [-3.93, 1.44, 30.25], [-4.51, 4.2, 30.06], [-8.08, 1.4, 30.06], [-6.0, 2.45, 29.29], [-2.43, 3.16, 29.3], [-4.23, 0.4, 28.13], [-7.8, 5.19, 28.13], [-5.72, 4.15, 27.24], [-2.15, 1.44, 27.24], [-2.72, 4.15, 27.02], [-6.28, 1.44, 27.01], [-4.18, 2.41, 26.13], [-7.76, 3.18, 26.13], [-2.37, 0.45, 25.03], [-5.97, 5.16, 25.04], [-3.85, 4.16, 24.21], [-7.43, 1.44, 24.17], [-8.03, 4.17, 23.99], [-4.44, 1.43, 23.94], [-2.34, 2.44, 23.04], [-5.91, 3.16, 23.13], [-7.69, 0.54, 21.92], [-4.11, 5.18, 21.96], [-9.13, 4.2, 21.25], [-5.56, 1.5, 21.11], [-6.23, 4.23, 21.04], [-2.68, 1.42, 20.84], [-7.52, 2.5, 20.05], [-4.11, 3.32, 20.19], [-13.17, 0.49, 31.08], [-9.6, 5.12, 31.09], [-0.37, 4.17, 30.25], [-11.07, 1.44, 30.25], [-11.65, 4.2, 30.06], [-0.95, 1.4, 30.06], [-13.14, 2.45, 29.29], [-9.57, 3.16, 29.3], [-11.37, 0.4, 28.13], [-0.66, 5.19, 28.13], [-12.86, 4.15, 27.24], [-9.29, 1.44, 27.24], [-9.85, 4.15, 27.02], [-13.42, 1.44, 27.01], [-11.32, 2.41, 26.13], [-0.63, 3.18, 26.13], [-9.54, 0.43, 25.03], [-13.11, 5.17, 25.02], [-11.02, 4.16, 24.18], [-0.27, 1.44, 24.08], [-0.89, 4.17, 24.0], [-11.55, 1.42, 23.88], [-9.47, 2.44, 23.01], [-13.05, 3.15, 23.05], [-0.52, 0.51, 21.84], [-11.25, 5.22, 21.88], [-1.99, 4.15, 21.22], [-12.65, 1.47, 20.87], [-13.35, 4.18, 20.94], [-9.69, 1.49, 20.75], [-0.61, 2.45, 20.06], [-11.17, 3.27, 20.04]], "relaxed_positions_A": [[-5.69, 0.0, 7.65], [-7.88, 1.41, 7.65], [-7.89, 4.05, 7.65], [-5.52, 2.73, 7.31], [-8.65, 2.73, 9.72], [-6.36, 1.42, 9.7], [-6.36, 4.04, 9.7], [-8.73, 0.0, 9.71], [-5.71, 5.46, 11.82], [-7.87, 1.39, 11.83], [-7.87, 4.07, 11.83], [-5.51, 2.73, 11.87], [-8.5, 2.73, 13.96], [-6.37, 1.34, 14.02], [-6.36, 4.11, 14.02], [-8.75, 5.45, 13.96], [-5.68, 5.43, 16.22], [-7.88, 1.3, 16.11], [-7.89, 4.09, 16.15], [-5.53, 2.71, 16.19], [-8.72, 2.61, 18.14], [-6.45, 1.26, 18.32], [-6.56, 4.06, 18.37], [-8.9, 5.39, 18.46], [-0.94, 0.0, 7.65], [-3.13, 1.41, 7.65], [-3.13, 4.05, 7.65], [-0.77, 2.73, 7.31], [-3.89, 2.73, 9.72], [-1.6, 1.42, 9.7], [-1.6, 4.04, 9.7], [-3.98, 0.0, 9.71], [-0.96, 5.46, 11.82], [-3.12, 1.39, 11.83], [-3.12, 4.07, 11.83], [-0.75, 2.73, 11.87], [-3.83, 2.73, 13.99], [-1.66, 1.34, 13.96], [-1.66, 4.13, 13.99], [-4.02, 0.01, 13.98], [-0.89, 0.0, 16.17], [-3.08, 1.37, 16.09], [-3.09, 4.14, 16.11], [-0.76, 2.74, 16.09], [-3.69, 2.76, 18.09], [-1.57, 1.36, 18.25], [-1.47, 4.09, 18.36], [-3.96, 0.03, 18.35], [-10.45, 0.0, 7.65], [-12.64, 1.41, 7.65], [-12.64, 4.05, 7.65], [-10.28, 2.73, 7.31], [-13.4, 2.73, 9.72], [-11.12, 1.42, 9.7], [-11.11, 4.04, 9.7], [-13.49, 0.0, 9.71], [-10.47, 5.46, 11.82], [-12.63, 1.39, 11.83], [-12.63, 4.07, 11.83], [-10.26, 2.73, 11.87], [-13.3, 2.74, 13.96], [-11.18, 1.32, 13.96], [-11.18, 4.16, 13.95], [-13.55, 0.02, 13.97], [-10.43, 0.03, 16.09], [-12.62, 1.39, 16.16], [-12.68, 4.11, 16.07], [-10.26, 2.71, 15.99], [-13.34, 2.8, 18.29], [-11.12, 1.46, 18.34], [-11.16, 4.11, 18.01], [-13.45, 0.07, 18.37], [-6.06, 0.47, 31.17], [-2.49, 5.11, 31.18], [-7.53, 4.15, 30.34], [-3.96, 1.43, 30.34], [-4.54, 4.19, 30.15], [-8.11, 1.39, 30.15], [-6.03, 2.43, 29.38], [-2.46, 3.15, 29.39], [-4.26, 0.39, 28.22], [-7.83, 5.18, 28.22], [-5.75, 4.14, 27.33], [-2.18, 1.43, 27.33], [-2.75, 4.14, 27.1], [-6.31, 1.43, 27.1], [-4.21, 2.4, 26.22], [-7.79, 3.17, 26.22], [-2.37, 0.45, 25.12], [-5.97, 5.13, 25.13], [-3.83, 4.16, 24.3], [-7.43, 1.4, 24.28], [-8.05, 4.14, 24.05], [-4.45, 1.42, 24.03], [-2.35, 2.42, 23.12], [-5.93, 3.14, 23.22], [-7.69, 0.52, 22.02], [-4.09, 5.16, 22.04], [-9.11, 4.17, 21.28], [-5.56, 1.48, 21.27], [-6.2, 4.21, 21.13], [-2.67, 1.4, 20.93], [-7.5, 2.46, 20.11], [-4.11, 3.27, 20.25], [-13.2, 0.47, 31.17], [-9.63, 5.11, 31.18], [-0.4, 4.15, 30.34], [-11.1, 1.43, 30.34], [-11.68, 4.19, 30.15], [-0.98, 1.39, 30.15], [-13.17, 2.43, 29.38], [-9.6, 3.15, 29.39], [-11.4, 0.39, 28.22], [-0.69, 5.18, 28.22], [-12.89, 4.14, 27.33], [-9.32, 1.43, 27.33], [-9.88, 4.14, 27.1], [-13.45, 1.43, 27.1], [-11.35, 2.4, 26.22], [-0.66, 3.17, 26.22], [-9.55, 0.44, 25.12], [-13.1, 5.14, 25.11], [-11.01, 4.17, 24.26], [-0.27, 1.4, 24.18], [-0.89, 4.14, 24.07], [-11.58, 1.44, 23.98], [-9.5, 2.43, 23.08], [-13.06, 3.14, 23.11], [-0.51, 0.48, 21.92], [-11.23, 5.19, 21.97], [-1.97, 4.13, 21.29], [-12.65, 1.45, 21.01], [-13.33, 4.16, 20.97], [-9.69, 1.46, 20.84], [-0.6, 2.43, 20.1], [-11.16, 3.24, 20.09]], "largest_force_eV_per_A": 0.012}, "run_times": ["structure search with the learned potential PET-MAD and D3 (136 atoms): 221 s on 16 vCPUs (AMD EPYC).", "r²SCAN+rVV10 relaxation of a slab in our DFT code, 3 runs (64 to 136 atoms): 136 to 1,476 s each on 16 vCPUs (AMD EPYC, Intel Xeon).", "r²SCAN+rVV10 single point of a slab in our DFT code, 3 runs (64 to 136 atoms): 34 to 224 s each on 16 vCPUs (AMD EPYC)."]}